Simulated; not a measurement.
{"property": "XPS core-level shifts at a defect", "host": "In₀.₅Ga₀.₅As, with In and Ga in alternate (001) planes (the real alloy is mostly random)", "formula": "InGaAs2", "space_group": "P-4m2", "defect": "Sn on a site of In next to Zn on a site of Ga", "symbol": "Sn_In–Zn_Ga(0)", "charge": 0, "series": ["Core-level shifts of Sn in In₀.₅Ga₀.₅As, with In and Ga in alternate (001) planes (the real alloy is mostly random)", "Core-level shifts of Zn in In₀.₅Ga₀.₅As, with In and Ga in alternate (001) planes (the real alloy is mostly random)", "Core-level shifts of the host's atoms around a guest on a site of In next to Zn on a site of Ga in In₀.₅Ga₀.₅As, with In and Ga in alternate (001) planes (the real alloy is mostly random)"], "method": "Every value is calculated by DFT, and not measured, in the plane-wave PAW program VASP 6.6.1. The cell has 216 sites, on a lattice from r²SCAN in our DFT code, with one mean-value k-point, a cutoff of 410 eV, a finer grid for the density than usual and the PAW files As_GW, Ga_GW, In, Sn_d and Zn. The start is the lowest state of this charge in an earlier search of many sites, shapes and spins, in r²SCAN and HSE06. Its relaxation is in the meta-GGA r²SCAN, as a closed shell. That state's bonds, charges and core levels are used to choose at most three atoms, within 5.5 Å of the defect. On that structure, r²SCAN, the screened hybrid HSE06 and the GGA PBEsol give each one's binding energy as the difference of two total energies (ΔSCF), without and with a whole core hole. Its electron leaves the cell, the valence electrons relax, and the atoms and the other core electrons are held. The hole has no spin, and there is no spin–orbit coupling. Such an energy holds a constant of the PAW file, so only its shift is given, from a reference in the same supercell. Our own code aligns each cell with the perfect one by its far atoms' core levels, and takes out the potential of a charged defect's images, as Kumagai and Oba's point charges (Phys. Rev. B 89, 195205) in the crystal's calculated static permittivity. Bader charges are from critic2, with the smooth valence density summed in the whole density's basins, so they can differ from all-electron ones. The warm-ups start from neutral atoms' density, which in a charged cell draws a harmless warning from VASP's mixer (BRMIX).", "definitions": "A positive shift is to a higher binding energy. It's that between two peaks of one sample, with one Fermi level, in the limit of few defects. A defect that moves the Fermi level also moves all the peaks together, which isn't counted. A charged defect's own potential is counted, with no screening by free carriers or by a nearby defect of the other sign. The initial-state part is from the Kohn–Sham core level in the ground state, and the screening part is the rest, which is negative where the electrons screen the hole better than at the reference. The final state is the one that an SCF with a closed shell reached, and there are no satellites, widths or intensities. Few atoms lie beside a dilute defect, so a shift doesn't show that its peak could be seen. A small v is a vacancy.", "lab_check": "This method missed its lab check, whose mark was a mean miss of 25%. On 36 shifts of a host's atom with one or two known bonds changed, r²SCAN's mean miss was 0.63 eV, or 56% of the measured shifts' mean size (59% in HSE06 and 52% in PBEsol). Of the 34 that were measured at 0.3 eV or more, it gave 33 the right sign and 1 almost no shift, but it gave the smaller shift of Si–H in silicon the wrong sign. All are lines of O, C, Si, Ge or As, so no metal's line was checked, and none was measured at a lone defect in a bulk crystal. They are of the same bond at a surface, at an interface or in a film, where its strain, screening and charge differ. Our shift was too large in 13 of the 14 where our defect was charged (mostly O–H), and too small in 15 of the 22 where it was neutral. On 6 shifts between two forms of a guest, mostly in heavily doped or implanted samples, r²SCAN's mean miss was 2.55 eV (89%), with every sign right. Most of that miss is from two shifts in SiO₂ between forms of opposite charge, which it made about 2.5 times too large.", "known_error": "In our tests in r²SCAN, a cell about twice as large moved 35 shifts at 16 charged defects by a mean 0.02 eV (1.5% of their mean size) and at most 0.08, and 12 shifts at 6 neutral ones by a mean 0.04 eV (6%) and at most 0.15, at a deep defect in silicon. A cutoff of 600 eV with harder PAW files for the light elements moved 20 shifts by a mean 0.01 eV (0.7%). Like atoms' core levels in the perfect cells differ by up to 0.04 eV, and mostly by under 0.01, so a shift of under 0.1 eV means little. Searching 61 defects again, with three times the random moves, found a lower state at 7 of their 183 stable charges (4%).", "notes": ["With one k-point, atoms that should be alike beside a deep defect in silicon can differ in their places and shifts, and the most shifted of them is the one given. This host's narrow gap probably gives it the same error.", "This PAW file for As freezes the shallow 3d shell that holds the hole, which can put its shifts off, above all beside O or F. "], "lines": [{"line": "Sn 3d", "atom": "Sn1", "which": "the defect's own Sn", "neighbours_in_r²SCAN": "4 As at 2.60 to 2.63 Å", "Bader_charge_in_r²SCAN_e": 0.8, "against": "the line of Sn_In(+1) in the same crystal", "shift_eV": {"r²SCAN": -0.25, "HSE06": -0.26, "PBEsol": -0.24}, "agreement_between_methods": "The three methods agree on the sign. They span 0.02 eV, or 8% of their mean size.", "parts_in_r²SCAN_eV": {"initial_state": -0.25, "screening": 0.0}, "alignment_and_images_included_in_r²SCAN_eV": -0.17, "reference_sites_in_r²SCAN": [{"neighbours": "4 As at 2.62 Å", "Bader_charge_e": 0.81}]}, {"line": "Zn 2p", "atom": "Zn2", "which": "the defect's own Zn", "neighbours_in_r²SCAN": "4 As at 2.46 to 2.51 Å", "Bader_charge_in_r²SCAN_e": 0.58, "against": "the line of Zn_Ga(-1) in the same crystal", "shift_eV": {"r²SCAN": 0.26, "HSE06": 0.26, "PBEsol": 0.24}, "agreement_between_methods": "The three methods agree on the sign. They span 0.02 eV, or 8% of their mean size.", "parts_in_r²SCAN_eV": {"initial_state": 0.26, "screening": 0.0}, "alignment_and_images_included_in_r²SCAN_eV": 0.17, "reference_sites_in_r²SCAN": [{"neighbours": "4 As at 2.47 Å", "Bader_charge_e": 0.58}]}, {"line": "As 3d", "atom": "As6", "which": "the As whose bonds the defect changes most, or one of several such, which is on or near a site of its own, 2.5 Å from the nearest part of the defect", "neighbours_in_r²SCAN": "1 Ga at 2.48 Å, 1 Zn at 2.51 Å, 1 Sn at 2.60 Å and 1 In at 2.63 Å", "Bader_charge_in_r²SCAN_e": -0.67, "against": "the line of As in the perfect crystal", "shift_eV": {"r²SCAN": 0.08, "HSE06": 0.08, "PBEsol": 0.08}, "agreement_between_methods": "The three methods agree that it's within 0.1 eV of zero. They span 0.00 eV.", "parts_in_r²SCAN_eV": {"initial_state": 0.09, "screening": -0.01}, "alignment_and_images_included_in_r²SCAN_eV": 0.0, "reference_sites_in_r²SCAN": [{"neighbours": "2 Ga at 2.48 Å and 2 In at 2.63 Å", "Bader_charge_e": -0.69}]}], "structure_in_r²SCAN": {"shape": "One Sn lies on a 4-fold site of In, with 4 As at 2.60 to 2.63 Å. One Zn lies on a 4-fold site of Ga, with 4 As at 2.46 to 2.51 Å. Those two atoms are 4.17 Å apart.", "largest_force_eV_per_Å": 0.02, "triplet_above_the_closed_shell_at_this_structure_and_k_point_eV": 1.17, "nearest_and_most_shifted_atoms": {"columns": "atom, x, y and z (Å from the defect's middle), Bader charge (e), and initial-state shift (eV; As 3d, Ga 2p, In 3d, Sn 3d and Zn 2p) from its own site in the perfect crystal, or for one of the defect's own atoms from its reference. The initial-state shifts of Ga and In are rough here, with the d shell frozen, which has moved them by up to 0.6 eV, or more than their size", "rows": ["Sn1 -1.063 -1.016 -1.478 +0.80 -0.25", "Zn2 1.064 1.016 1.479 +0.58 +0.26", "As3 3.121 1.048 0.134 -0.70 -0.30", "As4 1.028 -1.046 2.815 -0.70 -0.29", "As5 1.021 3.102 2.796 -0.70 -0.30", "As6 -1.048 1.035 0.119 -0.67 +0.09", "As7 -3.130 -1.055 -3.094 -0.68 +0.37", "As8 -1.042 -3.114 0.103 -0.68 +0.34", "As9 1.030 -1.044 -3.069 -0.68 +0.35", "In10 3.141 -1.010 -1.444 +0.70 -0.02", "Ga11 1.062 -3.104 1.510 +0.68 -0.02", "In12 -1.062 3.105 -1.505 +0.70 +0.00", "Ga13 -3.150 1.015 1.442 +0.68 +0.00", "Ga14 5.189 1.031 1.442 +0.68 -0.14", "In15 3.083 -1.058 4.418 +0.70 -0.11", "In16 3.072 3.119 4.407 +0.71 -0.10", "Ga17 1.032 5.177 1.501 +0.68 -0.13"]}, "references": {"Sn_In(+1)": "One Sn lies on a 4-fold site of In, with 4 As at 2.62 Å.", "Zn_Ga(-1)": "One Zn lies on a 4-fold site of Ga, with 4 As at 2.47 Å."}, "primitive_cell_Å": ["4.1530 0.0000 0.0000", "0.0000 4.1530 0.0000", "0.0000 0.0000 5.9224"], "supercell_matrix": [[3, -3, 0], [3, 3, 0], [0, 0, 3]], "nearest_image_Å": 17.6}, "run_times": ["r²SCAN relaxation in VASP, with core levels and a triplet's single point, 3 runs (216 atoms): 1,536 to 2,131 s each on 16 vCPUs (AMD EPYC).", "r²SCAN relaxation of the perfect cell in VASP, with core levels (216 atoms): 1,506 s on 16 vCPUs (AMD EPYC).", "r²SCAN single point in VASP, and its Bader charges in critic2, 4 runs (216 atoms): 728 to 1,458 s each on 16 vCPUs (AMD EPYC, Intel Xeon).", "r²SCAN single points without a core hole and with each, in VASP, from a semilocal warm-up, 4 runs (216 atoms): 1,099 to 2,501 s each on 16 vCPUs (AMD EPYC, Intel Xeon).", "HSE06 single point without a core hole, in VASP, from a semilocal warm-up, 4 runs (216 atoms): 2,794 to 3,973 s each on 16 vCPUs (AMD EPYC, Intel Xeon).", "HSE06 single point with a core hole, in VASP, from a semilocal warm-up, 6 runs (216 atoms): 1,876 to 3,953 s each on 16 vCPUs (AMD EPYC, Intel Xeon).", "PBEsol single points without a core hole and with each, in VASP, from a semilocal warm-up, 4 runs (216 atoms): 422 to 1,661 s each on 16 vCPUs (AMD EPYC, Intel Xeon).", "PBEsol single point without a core hole, in VASP, from a semilocal warm-up (216 atoms): 262 s on 16 vCPUs (AMD EPYC)."]}